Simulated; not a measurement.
{"formula": "K4LiCe3Se8", "space_group": "R-3m", "property": "Bader charges", "method": {"name": "r²SCAN+rVV10, with Bader's analysis of the density", "program": "our DFT code", "known_error": "In our tests on over 100 crystals, our DFT code's and VASP's mean charges of an element differed by 0.01 e in the median, and by about 0.3 e at most, in perchlorates, where our DFT code's match a calculation with all the electrons."}, "notes": ["A Bader charge is not an oxidation state: in a salt it's usually smaller, and in an alloy it also counts how the atoms share the space.", "Our own script averages the atoms' charges, and gives any maximum of the density on a bond between two like atoms of a non-metal or metalloid to those atoms.", "Electrons between the atoms, as in an electride, count as an atom's unless the density has a maximum there.", "The remaining notes are on the crystal's structure and ground state.", "r²SCAN leaves the 4f electron of trivalent Ce at the Fermi level, which can make an insulator a metal. A partly filled 4f shell has several states in r²SCAN, and a calculation can end in one that is up to 0.1 eV per atom above the lowest.", "r²SCAN+rVV10 can give a metal moments that are too large, or that the real one lacks, and can choose the wrong order."], "caution": "The crystal's structure or ground state is in some doubt; see the notes after the results.", "structure": {"cell": {"a": 8.518, "c": 22.465}, "sites": [["K", "3a", 0, 0, 0], ["K", "9e", 0.5, 0, 0], ["Li", "3b", 0, 0, 0.5], ["Ce", "9d", 0.5, 0, 0.5], ["Se", "6c", 0, 0, 0.2378], ["Se", "18h", 0.1633, 0.8367, 0.0984]], "relaxed_in": "r²SCAN+rVV10", "starting_structure": "a calculated one from the Alexandria database"}, "values": {"mean_charges_e": {"K": 0.8, "Li": 0.91, "Ce": 1.86, "Se": -1.21}, "mean_basin_volumes_Å3": {"K": 21.5, "Li": 4.4, "Ce": 20.1, "Se": 40.0}}, "ground_state": {"method": "r²SCAN+rVV10", "program": "our DFT code", "energy_above_hull_meV_per_atom": 27, "magnetic_order": "ferromagnetic", "kind_of_order_is_decided_in_this_method": false}, "notes_on_the_results": {"notes": ["The remaining notes are on the crystal's structure and ground state.", "The magnetic order is undecided, since the lowest states are too close to rank with confidence.", "The ground state's Fermi level lies less than 0.1 eV above a gap of about 0.7 eV, with 1 electron between them for every 16 atoms, and less than 0.1 eV below a gap of about 0.4 eV, with 2 holes between them for every 16 atoms."]}, "run_times": {"this_property": ["Our DFT code, r²SCAN+rVV10 single point with Bader charges (16 atoms, 8×8×8 k-mesh, spin-polarised): 8.8 min on 32 vCPUs (AMD EPYC)."]}}